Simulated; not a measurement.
{"formula": "ZrPd3", "space_group": "P6_3/mmc", "property": "Bader charges", "method": {"name": "r²SCAN, with Bader's analysis of the density", "program": "our DFT code", "known_error": "In our tests on over 100 crystals, our DFT code's and VASP's mean charges of an element differed by 0.01 e in the median, and by about 0.3 e at most, in perchlorates, where our DFT code's match a calculation with all the electrons."}, "notes": ["A Bader charge is not an oxidation state: in a salt it's usually smaller, and in an alloy it also counts how the atoms share the space.", "Our own script averages the atoms' charges, and gives any maximum of the density on a bond between two like atoms of a non-metal or metalloid to those atoms.", "Electrons between the atoms, as in an electride, count as an atom's unless the density has a maximum there.", "The remaining notes are on the crystal's structure and ground state.", "A crystal with this formula and space group has been made, but this one began from another, predicted structure, and needn't have the same arrangement of atoms."], "values": {"mean_charges_e": {"Zr": 1.81, "Pd": -0.6}, "mean_basin_volumes_Å3": {"Zr": 12.6, "Pd": 17.2}}, "structure": {"cell": {"a": 5.637, "c": 4.656}, "sites": [["Zr", "2c", "1/3", "2/3", 0.25], ["Pd", "6h", 0.8356, 0.6712, 0.25]], "relaxed_in": "r²SCAN", "starting_structure": "a calculated one from the Alexandria database"}, "ground_state": {"method": "r²SCAN", "program": "our DFT code", "energy_above_hull_meV_per_atom": 19, "magnetic_order": "none"}, "notes_on_the_results": {"notes": ["The remaining notes are on the crystal's structure and ground state.", "The crystal lies 19 meV per atom above another structure of this formula, a measured one (COD 1523504) in space group P6_3/mmc too but with its atoms arranged differently."]}, "run_times": {"this_property": ["Our DFT code, r²SCAN single point with Bader charges (8 atoms, 891 k-points): 14 s on 4 vCPUs (AMD EPYC)."]}}